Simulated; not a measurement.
{"formula": "Li3TaO4", "space_group": "Pmn2_1", "property": "electronic permittivity and Born charges", "method": {"name": "HSE06 perturbation theory, with the ions held, on the structure from r²SCAN", "program": "dft", "known_error": "In our tests of HSE06 on 19 crystals without moments, the electronic permittivity was typically 2% from the measured one, and at worst 35% too low."}, "notes": ["The indices and the reflectance, at normal incidence, hold well below the gap and above the vibrations, and the polarisability is by Clausius and Mossotti's relation. A single permittivity is a mean over directions, and the single index and the reflectance follow from the mean electronic permittivity. The principal indices are listed lowest first, and the birefringence is their spread.", "Tensors have x along a and y in the plane of a and b, and a Born tensor is that of the atom at its site's listed position, with a row for each direction of the field. An element's sites are numbered in the structure's order.", "The structure's stability wasn't tested in HSE06.", "The values leave out spin–orbit coupling.", "The remaining notes are on the crystal's structure and ground state.", "In a wide-gap oxide of Ti, V, Nb, Ta, Mo or W, the gap in r²SCAN is typically 0 to 15% below the measured edge of absorption, by our tests."], "caution": "The crystal's structure or ground state is in some doubt; see the notes after the results.", "values": {"electronic_permittivity": 2.9, "refractive_index": 1.7, "principal_refractive_indices": [1.678, 1.696, 1.731], "birefringence": 0.053, "reflectance_below_the_gap": 0.067, "electronic_polarisability_Å3_per_formula_unit": 8.26, "electronic_permittivity_tensor": [[2.88, 0, 0], [0, 2.82, 0], [0, 0, 3.0]], "born_charges_e": [{"site": "Li1", "mean": 1.07, "tensor": [[1.26, 0, 0], [0, 0.87, -0.04], [0, 0.18, 1.07]]}, {"site": "Li2", "mean": 1.07, "tensor": [[0.96, -0.12, 0.12], [0.12, 1.2, -0.03], [-0.14, 0.1, 1.06]]}, {"site": "Ta", "mean": 3.85, "tensor": [[3.82, 0, 0], [0, 3.49, 0.04], [0, -0.04, 4.23]]}, {"site": "O1", "mean": -1.72, "tensor": [[-1.24, 0, 0], [0, -2.49, 0.41], [0, 0.4, -1.42]]}, {"site": "O2", "mean": -1.79, "tensor": [[-1.2, 0, 0], [0, -1.04, -0.01], [0, 0.01, -3.14]]}, {"site": "O3", "mean": -1.78, "tensor": [[-2.29, 0.72, 0.41], [0.51, -1.62, -0.21], [0.41, -0.18, -1.43]]}]}, "structure": {"cell": {"a": 6.51, "b": 5.605, "c": 4.895}, "sites": [["Li", "2a", 0, 0.187, 0], ["Li", "4b", 0.2456, 0.3397, 0.4984], ["Ta", "2a", 0, 0.8366, 0.5053], ["O", "2a", 0, 0.1542, 0.3977], ["O", "2a", 0, 0.8344, 0.8848], ["O", "4b", 0.2355, 0.6758, 0.3968]], "relaxed_in": "r²SCAN", "starting_structure": "a calculated one from the Alexandria database"}, "ground_state": {"method": "r²SCAN", "program": "dft", "energy_above_hull_meV_per_atom": 42, "magnetic_order": "none"}, "notes_on_the_results": {"notes": ["The remaining notes are on the crystal's structure and ground state.", "The crystal lies 42 meV per atom above another structure of this formula, a measured one (COD 2202041) in space group C2/c."]}, "run_times": {"this_property": ["HSE06 single point (16 atoms, 3×3×3 k-mesh): 8 s on 16 vCPUs (Intel Xeon).", "HSE06 DFPT permittivity and Born charges with their ground state (16 atoms, 3×3×3 k-mesh, further k-points of its own for the field's response): 37 s on 16 vCPUs (Intel Xeon).", "Together these used 12 vCPU-minutes."]}}